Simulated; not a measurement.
{"formula": "Li2LaPuO2Se2", "space_group": "P4mm", "property": "electric field gradients and quadrupole couplings", "method": {"name": "r²SCAN", "program": "dft", "known_error": "In our tests on 74 crystals, none a known magnet or with a U, 83 quadrupole couplings lay typically 10% from the measured ones, but small ones can be far off, and in four salts with nearly degenerate d orbitals Fe's Mössbauer splittings were mostly 1.6 to 3 times too large."}, "notes": ["The gradients are for atoms at rest. Vzz is the tensor's principal value of largest size. A coupling is the size of eQVzz/h, for the isotope's tabulated quadrupole moment Q (Stone, IAEA, INDC(NDS)-0833, 2021). A site's number counts its element's sites in the structure's order.", "Spin–orbit coupling is left out, which can move the gradients at and beside Pu. In our tests it moved some heavy elements' by next to nothing, and Bi's in Bi₂Se₃ by over half.", "The remaining notes are on the crystal's structure and ground state.", "A partly filled 5f shell has several states in r²SCAN, and a calculation can end in one that is up to 0.1 eV per atom above the lowest, with another gap and another ranking of the magnetic orders.", "r²SCAN puts the filled 5f levels of plutonium too high and the empty ones too low, so the real gap may be much wider than r²SCAN's.", "The ground state's two gaps alone don't show whether spin–orbit coupling has inverted the bands.", "With spin–orbit coupling a gap in r²SCAN is usually too narrow, unless the bands are inverted, so it needn't be nearer the real one than the gap without.", "r²SCAN can choose the wrong magnetic order, or give one to a crystal that really has none."], "caution": "Some of these results are doubtful; see the notes after them.", "structure": {"cell": {"a": 4.05, "c": 9.022}, "sites": [["Li", "2c", 0.5, 0, 0], ["La", "1a", 0, 0, 0.3699], ["Pu", "1b", 0.5, 0.5, 0.6372], ["O", "2c", 0.5, 0, 0.5079], ["Se", "1a", 0, 0, 0.8302], ["Se", "1b", 0.5, 0.5, 0.1742]], "relaxed_in": "r²SCAN", "starting_structure": "a calculated one from the Open Quantum Materials Database"}, "values": {"sites": {"Li": {"Vzz_1e21_V_per_m2": 0.033, "asymmetry": 0.76, "isotope": "7Li", "quadrupole_coupling_size_MHz": 0.032, "highest_NQR_line_MHz": 0.018}, "La": {"Vzz_1e21_V_per_m2": 8.45, "asymmetry": 0.2, "Vzz_axis": "along c", "isotope": "139La", "quadrupole_coupling_size_MHz": 42.1, "highest_NQR_line_MHz": 8.98}, "Pu": {"Vzz_1e21_V_per_m2": null}, "O": {"Vzz_1e21_V_per_m2": -1.44, "asymmetry": 0.68, "isotope": "17O", "quadrupole_coupling_size_MHz": 0.889, "highest_NQR_line_MHz": 0.248}, "Se1": {"Vzz_1e21_V_per_m2": 1.47, "asymmetry": 0.84}, "Se2": {"Vzz_1e21_V_per_m2": 0.2, "asymmetry": 0.11}}}, "ground_state": {"method": "r²SCAN", "program": "dft", "energy_above_hull_meV_per_atom": 12, "magnetic_order": "ferromagnetic", "kind_of_order_is_decided_in_this_method": false}, "notes_on_the_results": {"notes": ["In 10²¹ V/m², Vzz comes out as +32.6 (asymmetry 0.50) at Pu. That isn't given as a value, since the f shell may be partly filled, and this calculation can't be relied on for which of its orbitals are filled.", "The gradients are those of the magnetic state, whose order, uneven filling of the orbitals or slight distortion can give a site a gradient or an asymmetry that the structure's symmetry forbids. Where it makes a site's atoms differ, the largest is given. Vzz runs from −0.03 to +0.03 at Li and from −1.44 to +0.79 at O. An NQR line leaves out the hyperfine field of that order, which would split it.", "Where the asymmetry is near 1, Vzz's sign and axis say little.", "The remaining notes are on the crystal's structure and ground state.", "The ground state's moments on plutonium are the spins alone, without the orbital moments that spin–orbit coupling brings. The real moments on plutonium, and their order, may be quite different, or they may vanish.", "The magnetic order is undecided, since an order that lay near or below parallel spins in rougher runs has no final run on this structure.", "A distortion to a lower symmetry shifts atoms by up to 0.01 Å, which is averaged out in the structure that is given."]}, "run_times": {"this_property": ["r²SCAN single point with electric field gradients (16 atoms, 120 k-points, spin-polarised): 61 s on 16 vCPUs (Intel Xeon)."]}}